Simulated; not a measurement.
{"formula": "Li2RhF6", "space_group": "P4_2/mnm", "property": "vacancy", "of": {"defect": "Rh vacancy", "ends_as": "another defect, in which one Li atom has moved into the empty site", "charge": 0}, "method": {"name": "r²SCAN supercell, relaxed in a fixed cell", "program": "dft", "known_error": "In 25 pure metals the vacancy's energy was 0.3 eV from the measured one on average and up to 1.1 eV off, and five vacancies other than O's in compounds with a gap were 0.2 to 1.1 eV too low; no alloy or metallic compound was checked, and of magnetic compounds only two oxides, whose O vacancies were 0.3 and 0.9 eV too high."}, "notes": ["It is in a ferromagnetic supercell of 90 atoms that repeats every 10.1 Å.", "In the compound the chemical potential of Rh is at most its element's, and wherever it is lower, the vacancy costs less by as much.", "This functional tends to spread holes that may really be localised, with a distortion and a deep level, and no starting structure was made to localise a single one.", "Only the neutral defect was calculated, though in a crystal with a gap a charged one may cost less.", "The remaining notes are on the crystal's structure and ground state.", "r²SCAN can choose the wrong magnetic order, or give one to a crystal that really has none."], "caution": "The crystal's structure or ground state is in some doubt; see the notes after the results.", "values": {"formation_energy_with_its_atom_put_in_its_element_eV": 9.4, "the_same_with_no_atom_moved_eV": 12.57, "element_as": "fcc Rh (space group Fm-3m)", "change_of_net_moment_muB": null}, "structure": {"cell": {"a": 4.609, "c": 9.041}, "sites": [["Li", "4e", 0, 0, 0.3335], ["Rh", "2a", 0, 0, 0], ["F", "4f", 0.2917, 0.2917, 0], ["F", "8j", 0.3042, 0.3042, 0.3401]], "relaxed_in": "r²SCAN", "starting_structure": "a measured one from the Crystallography Open Database"}, "ground_state": {"method": "r²SCAN", "program": "dft", "energy_above_hull_meV_per_atom": 0, "magnetic_order": "ferromagnetic", "kind_of_order_is_decided_in_this_method": false}, "notes_on_the_results": {"notes": ["Relaxing moves the nearest atoms: 6 F by between 0.10 Å inwards and 0.19 Å outwards. One Li atom has left its own site and ends in the empty one. The distances that shorten by 0.4 Å or more, to under 3.6 Å, are 1 F–Li from 3.50 to 1.79 Å, 1 F–Li from 4.06 to 1.82 Å, 1 Li–Li from 3.59 to 2.55 Å, 1 F–Li from 5.41 to 1.88 Å, 1 F–Li from 4.54 to 1.92 Å, 2 Li–Li from 5.54 to 2.74 Å and 20 more, which may include new bonds. Further out, 2 Li move by 1.5 to 3.8 Å.", "The vacancy puts spin on anions, and its direction against the crystal's spins wasn't searched, so its moment is unsure. The crystal's gap in r²SCAN is 0.29 eV, and the vacancy leaves 3.0 holes in the valence band or near it. Electrons or holes crowd the band of so small a cell, and an estimate of that, 0.03 eV, has been taken off the energy.", "The vacancy is set against the supercell relaxed without it, which lies 0.09 eV under the undistorted crystal. A learned potential (PET-OMat) gave DFT its first guess. It also pushed the atoms around this vacancy to look for other minima, and the lowest that it reached in that way led DFT to a higher form. Six further starting structures for DFT had a new bond between two of the vacancy's anions, or one anion moved into the empty site. Those gave no clearly lower form. The potential also relaxed nearby atoms of other elements into the empty site. Only its lowest result was a further starting structure for DFT, with one Li moved in from 3.6 Å away, though the nearest Li lies at 3.0 Å. That led to the lowest form. Its lead over the other forms may include the crystal's own gain. No run began with a new bond between the anions around the site that the Li left, which might lower the form with the moved Li. A form with the site still empty could persist behind a barrier, which wasn't calculated. Such a search can miss a still lower form. Also relaxed: the same site from its first guess, 0.36 eV higher (its largest move is Li's 1.70 Å and its shortest new contact is F–Li at 1.76 Å); the same site from a pushed guess, 0.65 eV higher (its largest move is Li's 1.76 Å and its shortest new contact is F–Li at 1.75 Å); the same site from a starting structure with bonded anions, 0.68 eV higher (its largest move is Li's 2.01 Å and its shortest new contact is F–Li at 1.86 Å); the same site from the undistorted crystal, 0.90 eV higher; the same site from a starting structure with an anion in the empty site, 1.61 eV higher; the same site from a starting structure with bonded anions, 1.86 eV higher; the same site from a starting structure with an anion in the empty site, 1.99 eV higher; the same site from a starting structure with bonded anions, 2.65 eV higher. Part of that comparison is only on the relaxation's coarser k-points.", "The remaining notes are on the crystal's structure and ground state.", "The magnetic order is undecided, since the lowest states are too close to rank with confidence.", "The gap depends on the order: in r²SCAN and on the same k-points, another state, with opposed spins and no net moment, has a gap that is 0.16 eV wider.", "Without a U, the gap in r²SCAN of a compound with moments on an open d shell can be several times too narrow.", "The ground state leaves out spin–orbit coupling, which is strong on Rh, and can change or remove the moments, and with them the order and any gap."]}, "run_times": {"this_property": ["The learned potential PET-OMat, relaxations of a supercell with a vacancy (89 atoms, 1 defect position): 3.1 min on 16 vCPUs (AMD EPYC).", "r²SCAN relaxation in a fixed cell, 11 runs (89 atoms, 18 k-points, spin-polarised): from 99 s (6 steps) to 19 min (16 steps) on 16 vCPUs, summing to 76 min.", "r²SCAN single point, 18 runs (spin-polarised): from 20 s (18 atoms, 240 k-points) to 2.9 min (89 atoms, 48 k-points) on 16 vCPUs, summing to 29 min.", "r²SCAN single point (18 atoms, 90 k-points, spin-polarised): 34 s on 4 vCPUs (AMD EPYC).", "r²SCAN relaxation in a fixed cell, 2 runs (18 k-points, spin-polarised): 7.2 min (89 atoms, 6 steps) and 11 min (90 atoms, 11 steps) on 16 vCPUs (Intel Xeon).", "r²SCAN single point, 6 runs (spin-polarised): from 2.8 min (89 atoms, 18 k-points) to 8.4 min (89 atoms, 48 k-points) on 16 vCPUs (Intel Xeon), summing to 33 min.", "Together these used 42 vCPU-hours.", "Its runs, timed or not, include those on the perfect crystal, but not any shared ones behind its element's energy.", "Besides those, the learned potential PET-OMat, relaxations with an atom of another element moved into the empty site: 11 min on 16 vCPUs (Intel Xeon), for 64 vacancies at once."]}}